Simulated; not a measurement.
{"formula": "CrMoO4", "space_group": "Cmmm", "property": "magnetic ground state among collinear orders", "method": {"name": "r²SCAN+U (U = 1 eV on Cr and 2.7 eV on Mo)", "program": "dft", "known_error": "On oxides and halides with a U in our tests, it told rightly whether a magnet has a net moment or is an antiferromagnet in 158 of 184, missed measured ordered moments by 0.3 μB on average, and gave an order to 10 of 11 that really have none. Its competing phases and elements may have used one too. Put on one zero, their energies agreed within 0.13 meV per atom in nine of ten, but about one magnetic run in fifty ended in another state."}, "notes": ["The moments are spins alone, and a site's is that within a sphere whose radius is about 0.4 of its atom's shortest bond. That holds only a third to three quarters of a 4d or 5d ion's spin.", "A label such as O1 counts that element's sites, in the structure's order.", "The gap in r²SCAN+U may be too narrow, but a U on Mo or W can also open a gap in a crystal that is really a metal."], "caution": "Some of these results are doubtful; see the notes after them.", "values": {"magnetic_order": "ferromagnetic", "kind_of_order_is_decided_in_this_method": true, "net_moment_μB_per_formula_unit": 4.0, "magnetisation_T": 0.73, "site_moments_μB": {"Cr": 2.43, "Mo": 0.65, "O1": -0.05}, "list_of_orders": [{"order": "parallel spins", "energy_meV_per_magnetic_atom": 0}, {"order": "spins opposed in none of the Cr–Cr pairs at 3.08 Å, none of the Cr–Mo pairs at 3.53 Å and half at 3.59 Å", "energy_meV_per_magnetic_atom": 15.7}, {"order": "spins opposed in half of the Cr–Cr pairs at 3.08 Å, 1/4 of the Cr–Mo pairs at 3.53 Å and 1/4 at 3.59 Å", "energy_meV_per_magnetic_atom": 17.9}, {"order": "spins opposed in all of the Cr–Cr pairs at 3.08 Å, half of the Cr–Mo pairs at 3.53 Å and half at 3.59 Å", "energy_meV_per_magnetic_atom": 36}, {"order": "Cr opposed to Mo (spins opposed in none of the Cr–Cr pairs at 3.08 Å, all of the Cr–Mo pairs at 3.53 Å and all at 3.59 Å) (0.5 μB on Mo)", "energy_meV_per_magnetic_atom": 64}]}, "structure": {"cell": {"a": 6.363, "b": 6.484, "c": 3.079}, "sites": [["Cr", "2a", 0, 0, 0], ["Mo", "2c", 0.5, 0, 0.5], ["O", "4h", 0.1997, 0, 0.5], ["O", "4i", 0, 0.3033, 0]], "relaxed_in": "r²SCAN+U (U = 1 eV on Cr and 2.7 eV on Mo)", "starting_structure": "a calculated one from the Materials Project"}, "ground_state": {"method": "r²SCAN+U", "program": "dft", "energy_above_hull_meV_per_atom": 0}, "notes_on_the_results": {"notes": ["By their coarse meshes of k-points, the list's energies can be several meV off.", "This is the lowest state found from 15 collinear starts. The list's distances and energies, per Cr or Mo atom, are from rougher runs with fewer k-points, on the structure relaxed from parallel spins. With the two compared states relaxed and with the full k-points, the best other state of short period (spins opposed in none of the Cr–Cr pairs at 3.08 Å, all of Cr–Mo at 3.53 Å and none at 3.59 Å) lies 23 meV per Cr or Mo atom higher. An order that turns over less often, as with two layers up and two down, lies closer to parallel spins, at +14.9 meV per Cr or Mo atom with the full k-points, but isn't counted as the best other state. The list leaves out further states, from +23 up.", "The electrons with a U may settle in several states, and this is the lowest that a search found in this cell.", "A U works against bonds between atoms of Mo or W, and favours moments in their place: in our tests with r²SCAN, it removed the pairs of MoO₂'s measured structure, and took the real La₂Mo₂O₇ from 9 to 67 meV per atom above the hull. Here such atoms have moments and lie near enough to bond, so those moments, the structure and any gap may be false, and the crystal may seem more stable than it is."]}}